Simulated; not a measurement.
{"formula": "YSc2Ag", "space_group": "P4mm", "property": "magnetic ground state among collinear orders", "method": {"name": "r²SCAN", "program": "dft", "known_error": "On metals with no moment on V to Ni or in an f shell in our tests, it told rightly whether a magnet has a net moment or is an antiferromagnet in 4 of 7, gave moments to 7 of 18 that have no magnetic order, and made weak magnets' moments several times too large. Its competing phases and elements may have used any of our builds. Put on one zero, their energies agreed within 0.13 meV per atom in nine of ten, but about one magnetic run in fifty ended in another state."}, "notes": ["The moments are spins alone, and a site's is that within a sphere whose radius is about 0.4 of its atom's shortest bond.", "A label such as Sc1 counts that element's sites, in the structure's order.", "The polarisation is averaged over about 0.1 eV.", "r²SCAN can give a metal moments that are too large, or that the real one lacks, and can choose the wrong order."], "caution": "Some of these results are doubtful; see the notes after them.", "values": {"magnetic_order": "ferromagnetic", "kind_of_order_is_decided_in_this_method": true, "net_moment_μB_per_formula_unit": 2.45, "magnetisation_T": 0.29, "site_moments_μB": {"Y": 0.3, "Sc1": 0.37, "Sc2": 0.74}, "spin_polarisation_at_fermi_level_percent": 40, "list_of_orders": [{"order": "parallel spins", "energy_meV_per_magnetic_atom": 0}, {"order": "spins opposed in none of the Y–Y pairs at 3.46 Å, none of the Sc1–Y pairs at 3.60 Å and all at 4.62 Å (0.4 μB on only half of the Sc)", "energy_meV_per_magnetic_atom": 38}, {"order": "spins opposed in none of the Sc1–Sc2 pairs at 3.27 Å, none of the Y–Y pairs at 3.46 Å, all of the Sc1–Y pairs at 3.60 Å and none at 4.62 Å", "energy_meV_per_magnetic_atom": 42}]}, "structure": {"cell": {"a": 3.467, "c": 8.205}, "sites": [["Y", "1a", 0, 0, 0], ["Sc", "1a", 0, 0, 0.4374], ["Sc", "1b", 0.5, 0.5, 0.7004], ["Ag", "1b", 0.5, 0.5, 0.2453]], "relaxed_in": "r²SCAN", "starting_structure": "a calculated one from the Alexandria database"}, "ground_state": {"method": "r²SCAN", "program": "dft", "energy_above_hull_meV_per_atom": 63}, "notes_on_the_results": {"notes": ["By their coarse meshes of k-points, the list's energies can be several meV off.", "This is the lowest state found from 17 collinear starts. The list's distances and energies, per magnetic atom, are from rougher runs with fewer k-points, on the structure relaxed from parallel spins. With the two compared states relaxed and with the full k-points, the best other state lies 5.0 meV per magnetic atom higher. The list leaves out further states, from +61 up. The atoms that count as magnetic here are half of the Sc.", "The best other state, which lay at +38 meV per magnetic atom in the rougher runs, has relaxed into a structure that differs from the ground state's by a strain of up to 4.5% and shifts of up to 0.06 Å. A start with parallel spins that is relaxed from there reaches no clearly lower form."]}}